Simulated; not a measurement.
{"formula": "Hf2Pt3Au3", "space_group": "R32", "property": "Mössbauer parameters", "of": {"nucleus": "197Au"}, "method": {"name": "r²SCAN", "program": "dft", "known_error": "Those of linear gold(I) were 11 to 38% too small, and those of square-planar gold(III) up to 1.9 mm/s off, most of all where the measured one is near zero."}, "notes": ["Spin–orbit coupling is left out, which can move the gradients at and beside Hf, Pt and Au. In our tests it moved some heavy elements' by next to nothing, and Bi's in Bi₂Se₃ by over half.", "The line was fitted to shifts from −1.47 to +2.45 mm/s, so one outside that range may be further off."], "structure": {"cell": {"a": 7.65, "c": 8.261}, "sites": [["Hf", "6c", 0, 0, 0.2198], ["Pt", "9d", 0.2923, 0, 0], ["Au", "9e", 0.7474, 0, 0.5]], "relaxed_in": "r²SCAN", "starting_structure": "a calculated one from the Alexandria database"}, "values": {"sites": {"Au": {"isomer_shift_mm_per_s": null, "quadrupole_splitting_mm_per_s": -3.01, "Vzz_1e21_V_per_m2": -26.2, "asymmetry": 0.73, "Vzz_axis": "towards a neighbouring Pt"}}}, "ground_state": {"method": "r²SCAN", "program": "dft", "energy_above_hull_meV_per_atom": 79, "magnetic_order": "none"}, "notes_on_the_results": {"notes": ["The parameters are for atoms at rest. Velocities are for the γ ray of 77.3 keV. The splitting has the sign of eQVzz, for the ground level's tabulated quadrupole moment Q of +547 mb (Stone, IAEA, INDC(NDS)-0833, 2021).", "At Au the isomer shift comes out as +2.61 mm/s.", "By Löwdin's projections in the DFT code, Au's d orbitals hold 9.61 electrons, and dxy + dx²−y² − (dxz + dyz)/2 − dz² is +0.05, with z along the axis of Vzz. These counts move charge from anions to cations, so they compare only between sites with like neighbours, and to about 0.03 electron. A positive imbalance makes Vzz more positive, but uneven p orbitals, which aren't counted, often outweigh it.", "The isomer shift is against a source in Pt, from the density at the nucleus by a straight line that is fitted to the measured shifts of 12 sites. It misses those by nearly a fifth of their range, so the shift isn't given as a value."]}, "run_times": {"this_property": ["r²SCAN single point with electric field gradients (8 atoms, 3,456 k-points): 3.4 min on 4 vCPUs (Intel Xeon).", "r²SCAN single point with electric field gradients on a coarser k-mesh as a check (8 atoms, 1,458 k-points): 3.2 min on 4 vCPUs (Intel Xeon).", "r²SCAN single point (8 atoms, 686 k-points): 90 s on 4 vCPUs (Intel Xeon).", "Together these used 32 vCPU-minutes."]}}